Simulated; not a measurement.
{"formula": "Cs3AsCl6", "space_group": "P2_1/c", "property": "Bader charges", "method": {"name": "r²SCAN+rVV10, with Bader's analysis of the density", "program": "our DFT code", "known_error": "In our tests on over 100 crystals, our DFT code's and VASP's mean charges of an element differed by 0.01 e in the median, and by about 0.3 e at most, in perchlorates, where our DFT code's match a calculation with all the electrons."}, "notes": ["A Bader charge is not an oxidation state: in a salt it's usually smaller, and in an alloy it also counts how the atoms share the space.", "Our own script averages the atoms' charges, and gives any maximum of the density on a bond between two like atoms of a non-metal or metalloid to those atoms.", "The remaining notes are on the crystal's structure and ground state.", "The gap of a halide in r²SCAN+rVV10 is typically 25 to 35% too narrow, by our tests."], "caution": "The crystal's structure or ground state is in some doubt; see the notes after the results.", "values": {"mean_charges_e": {"Cs": 0.87, "As": 1.38, "Cl": -0.67}, "mean_basin_volumes_Å3": {"Cs": 38.9, "As": 13.9, "Cl": 34.7}}, "structure": {"cell": {"a": 7.522, "b": 8.292, "c": 13.58, "beta": 123.99}, "sites": [["Cs", "2a", 0, 0, 0], ["Cs", "4e", 0.2823, 0.0742, 0.7532], ["As", "2d", 0.5, 0, 0.5], ["Cl", "4e", 0.2035, 0.0251, 0.2855], ["Cl", "4e", 0.2546, 0.6541, 0.0358], ["Cl", "4e", 0.3947, 0.2371, 0.0459]], "relaxed_in": "r²SCAN+rVV10", "starting_structure": "a calculated one from the Alexandria database"}, "ground_state": {"method": "r²SCAN+rVV10", "program": "our DFT code", "energy_above_hull_meV_per_atom": 64, "magnetic_order": "none"}, "notes_on_the_results": {"notes": ["The basins leave out 3% of the cell, where the density is under 0.001 electrons per bohr³.", "The remaining notes are on the crystal's structure and ground state.", "Learned potentials relaxed some other structures of this formula and put them higher, and DFT didn't calculate them, so one may still be lower."]}, "run_times": {"this_property": ["Our DFT code, r²SCAN+rVV10 single point with Bader charges (20 atoms, 60 k-points): 17 s on 16 vCPUs (Intel Xeon)."]}}